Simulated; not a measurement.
{"film": "amorphous In–Ga–Zn oxide (In:Ga:Zn = 5:1:6)", "defect": "one added H", "method": "Plane-wave PAW DFT in VASP 6.6.1, with the potentials In_d, Ga_d_GW, Zn, O and H, at 450 eV, in a periodic amorphous cell of about 72 metal atoms, made self-consistent at the one k-point (¼, ¼, ¼). Each run begins with a rough one in PBEsol, which in a charged cell gives a BRMIX warning, as it starts from neutral atoms. Every run is a single point at a structure that r²SCAN relaxed in our DFT code, in a cell that a learned potential had quenched. A defect's structure is a minimum from a search about one site. It needn't be the lowest there, nor its charge the stable one. The cell has one defect for about 100 O, and a uniform background cancels any charge. Its O are matched to the perfect film's by the least movement, which also names any vacant site, and a distance from the defect is from the nearest of that site and its H. The O K edge is the absorption of X-rays by one O's 1s electron, in the dipole approximation, as the mean of three polarisations. The cell is made self-consistent, without spin, with a whole 1s electron or half of one taken from that O and from the cell, in the meta-GGA r²SCAN or LAK. With that density held, the empty levels are found at four special k-points. A line's energy is its level, plus the cost in total energy of the whole hole in the same functional, plus one constant for each method, which puts crystalline ZnO's highest peak at 537.6 eV, the median of seven published spectra, which span 1.1 eV. Lines are Gaussians, 1 eV wide at half height, and there are no vibrations or excitations of a second electron. Everything is for 528 to 548 eV. The edge is where the cross-section first reaches 0.25 Mb, the mean energy is weighted by it, and a peak is a maximum that stands out by 3% of the highest. An initial-state shift is the depth of r²SCAN's 1s level with no hole, less the mean in the perfect cell. For that, the levels of the half of the atoms that lie furthest from the defect are aligned with the perfect cell's. The O is the hydroxyl's, or at a vacancy the one within 4 Å whose level the vacancy changes most, up or down. It's compared with the O at the same site of the perfect film. A film's spectrum would be the mean over all its O. The initial-state shifts aren't corrected for the charged defect's periodic images or background. In, Ga and Zn count as bonded to O within 2.65, 2.35 and 2.5 Å, and to H within 2.45, 2.2 and 2.25, and H to O within 1.3.", "film's_making": "The film is modelled by 7 cubic, periodic and stoichiometric cells of 162 atoms, with no surface and no hydrogen of their own. A learned potential cooled each from a melt, at 10 K/ps from 1,900 to 700 K, at no pressure. 1 more of this film's cells was dropped for beginning to crystallise. r²SCAN relaxed the cells to zero pressure, though a cube keeps a shear stress of about 1 GPa, and aged them: it put a vacancy (neutral, and +2) or a proton at each O, or a hydride beside each metal atom, relaxed, undid that and relaxed again, and kept any form that was over 0.04 eV lower with no O–O or metal–metal bond. A wider search can still find lower ones. A sputtered or ALD film isn't made so, and its structure may differ.", "known_errors": "At three sites in r²SCAN with a whole hole, a 3×3×3 mesh in place of the four k-points changed the cross-section by 1% on average, and moved the edge and peaks by at most 0.1 eV, though a faint peak can come or go. No larger cell was tried, and no second code has repeated a spectrum.", "lab_check": "Six measured peaks of crystalline β-Ga₂O₃, In₂O₃ and Mg(OH)₂ were compared with our nearest ones. On the scale that we had fixed beforehand, from the highest peaks of ZnO and MgO, r²SCAN's with a whole hole were 1.0 eV off on average, or 30% of the peaks' spacing, which misses our bar of 15%. That matched different peaks of MgO, so after seeing the spectra we set the scale here on ZnO alone. On it the miss is 0.5 eV (15%) with a whole hole in either functional, which is no fresh test. Half a hole does as well on the oxides, but gives no separate first peak in the hydroxide. The heights weren't checked, and we found no measured spectrum of a film like these or of a defect.", "series": "O K edges: added H atoms in amorphous In–Ga–Zn oxide (In:Ga:Zn = 5:1:6)", "cell": {"name": "cell 7, site 139", "atoms_with_no_defect": "In30 Ga6 Zn36 O90", "side_Å": 12.73, "film's_density_g/cm³": 6.14}, "charge": "+1", "hydrogen_is": "a hydroxyl", "atoms_within_4_Å_of_the_defect_or_described_below,_by_their_numbers_in_this_cell,_xyz_in_Å": "H 162: 0.00 0.00 0.00; O 155: 0.54 0.72 0.50; O 107: -0.87 -0.99 -0.73; In 2: -1.29 1.40 1.49; O 103: 1.84 -1.64 0.17; Zn 67: 0.13 -0.76 -2.42; O 143: -0.69 -0.59 2.41; In 13: 1.37 -0.61 2.13; In 24: 2.58 0.52 -0.46; O 130: 1.62 0.45 -2.43; In 18: 0.09 -2.96 -0.25; In 21: -2.94 -0.68 -0.93; O 138: -1.23 3.01 0.02; O 149: -3.13 0.77 0.73; O 139: 1.99 2.66 -0.70; Zn 61: -2.03 -2.07 1.77; Ga 30: 1.23 2.32 -2.39; O 111: 3.18 0.65 1.51; O 145: 0.55 -2.67 -2.34; Zn 50: -2.01 2.47 -1.68; O 125: -2.86 0.89 -2.34; O 95: -0.71 -3.54 1.65", "about_this_form": ["A wider search in r²SCAN has since found a lower form at this site and charge."], "O": "atom 155", "is": "a hydroxyl's O", "neighbours_(and_how_many_O_each_metal_has)": "In at 2.18 Å (5 O), In at 2.26 Å (6 O), In at 2.26 Å (6 O); H at 1.032 Å", "from_the_defect_Å": 1.03, "in_the_perfect_film": "In at 2.09 Å (5 O), Zn at 2.09 Å (5 O), In at 2.15 Å (6 O), In at 2.20 Å (6 O)", "moved_from_there_Å": 0.72, "initial-state_shift_in_r²SCAN_eV": 0.24, "of_which_the_change_from_the_perfect_film_eV": 0.9, "absorption_in_the_perfect_film": {"cross-section_in_Mb_at_every_0.5_eV_from_528_eV": {"r²SCAN, whole hole": "0.00 0.00 0.00 0.00 0.02 0.07 0.17 0.35 0.56 0.64 0.57 0.51 0.55 0.71 0.79 0.68 0.62 0.68 0.77 0.83 0.83 0.77 0.70 0.65 0.66 0.67 0.62 0.57 0.50 0.40 0.33 0.32 0.34 0.33 0.32 0.33 0.33 0.32 0.32 0.32 0.33", "r²SCAN, half a hole": "0.00 0.00 0.01 0.03 0.06 0.13 0.25 0.42 0.59 0.64 0.57 0.56 0.62 0.73 0.75 0.69 0.70 0.77 0.87 0.96 0.98 0.92 0.83 0.78 0.85 0.88 0.79 0.70 0.61 0.52 0.45 0.44 0.41 0.39 0.40 0.39 0.37 0.37 0.36 0.36 0.36", "LAK, whole hole": "0.00 0.00 0.00 0.01 0.03 0.08 0.18 0.36 0.53 0.58 0.53 0.50 0.56 0.72 0.78 0.66 0.60 0.67 0.75 0.80 0.78 0.72 0.67 0.63 0.63 0.65 0.60 0.55 0.49 0.39 0.33 0.31 0.34 0.33 0.32 0.32 0.32 0.31 0.31 0.32 0.32"}, "peaks_in_eV_(and_Mb)": {"r²SCAN, whole hole": "532.4 (0.64), 534.9 (0.79), 537.7 (0.84)", "r²SCAN, half a hole": "532.4 (0.64), 534.8 (0.76), 537.8 (0.98), 540.3 (0.89)", "LAK, whole hole": "532.4 (0.59), 534.9 (0.79), 537.6 (0.80), 544.1 (0.34)"}, "edge_eV": {"r²SCAN, whole hole": 531.25, "r²SCAN, half a hole": 531.01, "LAK, whole hole": 531.22}, "mean_energy_eV": {"r²SCAN, whole hole": 538.53, "r²SCAN, half a hole": 538.68, "LAK, whole hole": 538.52}}, "absorption_with_the_defect": {"cross-section_in_Mb_at_every_0.5_eV_from_528_eV": {"r²SCAN, whole hole": "0.00 0.00 0.00 0.00 0.00 0.00 0.01 0.04 0.11 0.24 0.44 0.57 0.55 0.48 0.48 0.58 0.64 0.57 0.56 0.69 0.97 1.18 1.14 1.11 1.11 0.98 0.83 0.78 0.77 0.69 0.53 0.42 0.39 0.39 0.37 0.35 0.35 0.39 0.40 0.37 0.36", "r²SCAN, half a hole": "0.00 0.00 0.00 0.00 0.00 0.01 0.03 0.07 0.15 0.30 0.47 0.57 0.53 0.48 0.51 0.61 0.60 0.54 0.54 0.58 0.72 0.84 0.87 0.92 1.01 1.08 1.15 1.21 1.28 1.19 0.86 0.64 0.57 0.51 0.45 0.43 0.47 0.48 0.45 0.44 0.45", "LAK, whole hole": "0.00 0.00 0.00 0.00 0.00 0.00 0.01 0.03 0.09 0.21 0.39 0.52 0.53 0.48 0.49 0.57 0.64 0.59 0.55 0.65 0.94 1.20 1.15 1.07 1.07 0.96 0.81 0.73 0.73 0.69 0.57 0.44 0.39 0.38 0.37 0.36 0.34 0.38 0.40 0.38 0.36"}, "peaks_in_eV_(and_Mb)": {"r²SCAN, whole hole": "533.7 (0.58), 535.9 (0.64), 538.6 (1.19), 546.8 (0.40)", "r²SCAN, half a hole": "533.5 (0.57), 535.7 (0.62), 542.1 (1.29)", "LAK, whole hole": "533.7 (0.54), 536.0 (0.64), 538.6 (1.22)"}, "edge_eV": {"r²SCAN, whole hole": 532.51, "r²SCAN, half a hole": 532.36, "LAK, whole hole": 532.61}, "mean_energy_eV": {"r²SCAN, whole hole": 539.67, "r²SCAN, half a hole": 540.16, "LAK, whole hole": 539.72}}, "change_from_the_perfect_film_eV": {"edge": {"r²SCAN, whole hole": 1.26, "r²SCAN, half a hole": 1.35, "LAK, whole hole": 1.39}, "mean energy": {"r²SCAN, whole hole": 1.15, "r²SCAN, half a hole": 1.48, "LAK, whole hole": 1.2}}, "run_times": ["r²SCAN ground state, with core levels and field gradients, in VASP, 2 runs (162 to 163 atoms): 569 to 623 s each on 16 vCPUs (Intel Xeon).", "r²SCAN single point with a core hole, and its absorption at that density, in VASP, 2 runs (162 to 163 atoms): 1,770 to 2,164 s each on 16 vCPUs (AMD EPYC, Intel Xeon).", "r²SCAN single point with half a core hole, and its absorption at that density, in VASP, 2 runs (162 to 163 atoms): 1,424 to 2,732 s each on 16 vCPUs (AMD EPYC, Intel Xeon).", "LAK single point with a core hole, and its absorption at that density, in VASP, 2 runs (162 to 163 atoms): 2,318 to 2,922 s each on 16 vCPUs (AMD EPYC).", "LAK ground state, with core levels and field gradients, in VASP, 2 runs (162 to 163 atoms): 685 to 744 s each on 16 vCPUs (AMD EPYC)."]}